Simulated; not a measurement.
{"formula": "CoIr6B3", "space_group": "P2_1/m", "property": "plasma frequency and Fermi velocity", "method": {"name": "r²SCAN", "program": "The DFT code and BoltzTraP2 26.3.1", "known_error": "In our tests on 28 metals, its plasma frequencies missed the measured ones by 13% in the median and were mostly too high, most of all in the magnets Fe and FeSn, at 1.7 and 2.6 times the measured."}, "notes": ["BoltzTraP2 interpolated the bands from 1769 irreducible k-points. The sums over the Fermi surface are at 300 K, without spin–orbit coupling. The plasma frequency is Drude's, unscreened. All electrons are taken to have one mean free path λ, which isn't calculated. Correlations that make electrons heavier are left out.", "These are the figures of the magnetic order that is given, and can change much with that order.", "The remaining notes are on the crystal's structure and ground state.", "r²SCAN puts the magnetic metals Cr, Fe and Co too low in energy beside many of their compounds, so one that has been made can seem unstable, most of all where that element is among its competing phases.", "r²SCAN can give a metal moments that are too large, or that the real one lacks, and can choose the wrong order."], "caution": "The crystal's structure or ground state is in some doubt; see the notes after the results.", "structure": {"cell": {"a": 9.524, "b": 2.775, "c": 9.951, "beta": 113.87}, "sites": [["Co", "2e", 0.0345, 0.25, 0.4016], ["Ir", "2e", 0.2181, 0.25, 0.6911], ["Ir", "2e", 0.3884, 0.25, 0.3069], ["Ir", "2e", 0.5314, 0.25, 0.8951], ["Ir", "2e", 0.7036, 0.25, 0.5131], ["Ir", "2e", 0.8475, 0.25, 0.0821], ["Ir", "2e", 0.8896, 0.25, 0.8019], ["B", "2e", 0.2134, 0.25, 0.0932], ["B", "2e", 0.4233, 0.25, 0.6504], ["B", "2e", 0.6554, 0.25, 0.1369]], "relaxed_in": "r²SCAN", "starting_structure": "a calculated one from the Alexandria database"}, "values": {"plasma_frequency_eV": 4.05, "rms_fermi_velocity_1e5_m_per_s": 4.23, "resistivity_times_mean_free_path_1e-16_ohm_m2": 14.1, "lowest_plasma_frequency_eV": 1.55, "highest_plasma_frequency_eV": 6.13, "resistivity_times_mean_free_path_along_best_axis_1e-16_ohm_m2": 6.53, "resistivity_times_mean_free_path_along_worst_axis_1e-16_ohm_m2": 69.6, "spin_polarisation_of_current_percent": 10}, "ground_state": {"method": "r²SCAN", "program": "dft", "energy_above_hull_meV_per_atom": 24, "magnetic_order": "ferromagnetic", "kind_of_order_is_decided_in_this_method": false}, "notes_on_the_results": {"notes": ["The plasma frequency is 6.13 eV along b, 3.04 at 17° from c and 1.55 at 17° from the normal to the bc plane, with a root mean square of 4.05.", "The resistivity times λ is 6.53 × 10⁻¹⁶ Ω m² along b, 22.2 at 18° from c and 69.6 at 18° from the normal to the bc plane, with a harmonic mean of 14.1.", "The mean plasma frequency is 3.00 eV for the majority spin and 2.72 eV for the minority spin, which add in squares. In these sums the two spins have 0.24 and 0.19 states per eV and atom, with root-mean-square velocities of 4.20 and 4.26 × 10⁵ m/s. With one relaxation time, the current's spin polarisation is 10%, in favour of the majority spin.", "The remaining notes are on the crystal's structure and ground state.", "The magnetic order is undecided, since the lowest states are too close to rank with confidence."]}, "run_times": {"this_property": ["r²SCAN single point with band energies, 13 runs (20 atoms, 480 k-points, spin-polarised): from 39 s (bands at 96 k-points) to 2.9 min (bands at 295 k-points) on 16 vCPUs, summing to 23 min.", "BoltzTraP2, band interpolation and Boltzmann transport, 4 runs (20 atoms, 34 bands): from 8 s (96 irreducible k-points) to 20 s (1,769 irreducible k-points) on 4 vCPUs (AMD EPYC), summing to 47 s.", "Together these used 6.2 vCPU-hours."]}}